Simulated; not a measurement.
{"subject": "Diffusion of one Ag adatom on Ta(110) under 1.5% of biaxial tension", "series": ["Adatoms on Ta(110) under 1.5% of biaxial tension, in which the adatom changes", "Ag adatoms on Ta(110), under strain, in which the biaxial strain changes"], "substrate": "The cell has Ta₆₄ and one adatom, in 11.58 × 11.58 Å at 109°, and is 22.5 Å high. It was cut from the bcc crystal (a = 3.294 Å in r²SCAN+rVV10), with close-packed rows along x, and its lowest 32 atoms are held. The clean slab was relaxed in each semilocal method, also from one random shake, which found nothing lower by over 0.02 eV. No other reconstruction was tried, whatever the real face does.", "method": {"r²SCAN+rVV10": "Plane-wave PAW in the DFT code, with a cutoff of 450 eV (the middle of a smooth one), 3 × 3 k-points centred on Γ, Gaussian smearing of 0.15 eV extrapolated to zero, and a dipole correction. Sites and saddles were run without spin, unless a test of each found a lower magnetic state. Each site and saddle is converged to 0.03 eV/Å on DFT's own forces, and each saddle's DFT curvature along its path is negative or nearly zero, unless a doubt says otherwise. Forces had an SCF tolerance of 1e-6 eV an atom, which is looser than the default. Each energy had the default, and the program's search for lower electronic states.", "PBEsol": "Converged in the same way at its own lattice constant (-0.4%), with a cutoff of 420 eV. Its points began at r²SCAN+rVV10's, and it had no search of its own for other sites or paths.", "RPBE": "Converged in the same way at its own lattice constant (+1.4%), with a cutoff of 420 eV. Its points began at r²SCAN+rVV10's, and it had no search of its own for other sites or paths.", "search": "The learned potential PET-MAD-S v1.6.0 and then PET-OMAD-S v1.0.0, corrected to this case's 10 r²SCAN+rVV10 points, proposed the structures. From 6 unlike places it found 1 site and traced 2 paths between sites, and 2 exchanges with one surface atom, of which DFT followed the lowest if it came within about 0.6 eV of the hops. Every energy here is DFT's, but which sites a saddle joins, and the stability of each point in other directions, rest on that corrected potential. An exchange that DFT didn't follow can still end far below the adatom's lowest site.", "left_out": "The energies have no zero-point or thermal part, and no spin–orbit coupling. The cell is neutral, and the surface has no defects but those named."}, "known_errors": ["No measurement on a strained, capped, alloyed or partly covered metal was compared. Against 87 measured barriers on flat faces, mostly of metals, r²SCAN+rVV10's median error is 26% (0.08 eV), more often too high than too low, which misses our mark of 20%. Between cases that share an adatom or a substrate and differ by over 0.1 eV, it has the right order in 169 of 186 pairs, with a mean error of 47% of the mean difference. The measurements have errors too, and those of different laboratories sometimes differ severalfold. On the 67 that all three have, the median errors are 25% in r²SCAN+rVV10, 26% in PBEsol and 19% in RPBE.", "Against 26 measured adsorption energies of metal atoms, nearly all on metals, r²SCAN+rVV10's median error is 26% (0.53 eV; always guessing the measured median gives 15%), and it binds too strongly in 21. That misses our mark of 10%.", "A harder search from other starts, begun on another potential, was made for 24 random cases of this sort. It changed none of 31 barriers by over 0.03 eV, and 2 more had a value in only one of the searches. Rearranged structures are only met by chance, and it met one over 0.1 eV below the usual search's lowest in 1 of those cases. In one its lowest site was 1.6 eV (20%) higher.", "In 15 random cases on flat metals, two more layers with a finer k-mesh and more vacuum changed barriers by a mean of 0.01 eV (2% of their mean size) and at most 0.03 eV, and adsorption energies by a mean of 0.04 eV (1% or less of their mean size) and at most 0.14 eV. In 1 case the larger cell gave no barrier. In one more the two cells' lowest sites were unlike structures, 2.8 eV apart.", "In 11 random cases on flat metals, a wider cell changed barriers by a mean of 0.01 eV (3% of their mean size) and at most 0.07 eV, and adsorption energies by a mean of 0.04 eV (1% of their mean size) and at most 0.11 eV. In one more the two cells' lowest sites were unlike structures, 1.1 eV apart."], "meanings": "An adsorption energy is from the clean slab and the free atom, and is negative where the atom binds. A barrier for hopping is the highest saddle on the lowest route that was found from the adatom's lowest site to a copy of it, less that site's energy. A structure counts as rearranged, and not as a site, if an atom of the slab has left its place, or if the adatom lies over 2 Å below where it would touch the slab from above (by covalent radii).", "energies_eV": {"barrier for hopping, in the easiest direction": {"r²SCAN+rVV10": 0.291, "PBEsol": 0.304, "RPBE": 0.24}, "adsorption energy": {"r²SCAN+rVV10": -3.451, "PBEsol": -3.379, "RPBE": -2.59}}, "agreement_between_methods": ["The barrier for hopping spans 0.064 eV among these 3 methods, or 23% of their mean size.", "The adsorption energy spans 0.861 eV among these 3 methods, or 27% of their mean size.", "They agree on the sign of each energy that more than one of them gives."], "rates_per_second": {"about": "At 25, 100, 250 and 400 °C, for crossing one copy of that saddle from the site that its barrier counts from, by transition-state theory with no tunnelling or recrossing. Every method takes r²SCAN+rVV10's prefactors, which treat the adatom alone, on a held slab, as a quantum harmonic oscillator. The prefactors haven't been checked against measurements, and an error of 0.1 eV in a barrier changes a rate 49-fold at 25 °C and 5.6-fold at 400 °C.", "hopping, in the easiest direction": {"prefactor": "9.8e11, 9.8e11, 9.8e11, 9.8e11 (from vibrations of 0.9, 2.5 and 3.8 THz at the site, and 2.3 and 3.9 THz across the saddle)", "r²SCAN+rVV10": "1.2e7, 1.1e8, 1.5e9, 6.5e9", "PBEsol": "7.1e6, 7.7e7, 1.2e9, 5.2e9", "RPBE": "8.6e7, 5.6e8, 4.8e9, 1.6e10", "fastest_over_slowest": "12, 7.3, 4.1, 3"}}, "routes_in_r²SCAN+rVV10": {"barrier for hopping, in the easiest direction": "Routes of this height span the whole plane. On the corrected potential one of them has 1 move, of 2.9 Å, and advances by (-1.0, 2.7) Å."}, "sites_and_saddles_in_r²SCAN+rVV10": {"lowest site": {"place": "a long bridge (the lattice's own site)", "nearest_neighbours_A": "2 Ta at 2.75, 2 Ta at 3.11", "height_over_the_clean_slab's_outermost_atom_A": 2.12, "most_displaced_atom_of_the_slab": "Ta, by 0.10 Å", "adatom's_Bader_charge_e": -0.44, "adatom's_Hirshfeld_moment_muB": 0.0, "change_in_the_work_function_eV": -0.3, "atoms_around_the_adatom_A": "Ag 0.00 0.00 0.00; Ta -1.02 -1.44 -2.11; Ta 1.02 1.44 -2.11; Ta 1.89 -1.33 -2.08; Ta -1.89 1.34 -2.08; Ta 0.00 0.00 -4.28"}, "saddle of the hop": {"energy_over_the_lowest_site_eV": 0.291, "place": "a short bridge", "nearest_neighbours_A": "2 Ta at 2.71", "height_over_the_clean_slab's_outermost_atom_A": 2.22, "most_displaced_atom_of_the_slab": "Ta, by 0.08 Å", "adatom's_Bader_charge_e": -0.39, "adatom's_Hirshfeld_moment_muB": 0.0, "change_in_the_work_function_eV": -0.31, "adatom's_rough_share_of_the_motion_along_the_path": 0.98, "atoms_around_the_adatom_A": "Ag 0.00 0.00 0.00; Ta -1.52 -0.01 -2.25; Ta 1.52 0.00 -2.25; Ta 0.48 2.70 -2.15; Ta -0.47 -2.70 -2.16; Ta -2.41 2.73 -2.20; Ta 2.42 -2.74 -2.20"}}, "clean_surface": {"work_function_eV": {"r²SCAN+rVV10": 4.93, "PBEsol": 4.83, "RPBE": 4.6}, "top_layer's_d_band_centre_from_the_Fermi_level_eV": {"r²SCAN+rVV10": {"Ta": 1.22}}}, "free_atom": {"moment_muB": {"r²SCAN+rVV10": 1.0, "PBEsol": 1.0, "RPBE": 1.0}}, "run_times": ["r²SCAN+rVV10 relaxation of a bulk metal in the DFT code (1 atoms): 12 s on 8 vCPUs (AMD EPYC).", "r²SCAN+rVV10 relaxation of a clean slab (64 atoms): 975 s on 16 vCPUs (AMD EPYC).", "search for sites and paths on the learned potential PET-MAD-S v1.6.0 (65 atoms): 85 s on 8 vCPUs (Intel Xeon).", "r²SCAN+rVV10 single points that steer the search in the DFT code, 2 runs (65 atoms): 17 to 23 s each on one H100.", "search for sites and paths on the learned potential PET-OMAD-S v1.0.0, corrected to the DFT points so far, 3 runs (65 atoms): 122 to 181 s each on 8 vCPUs (AMD EPYC).", "r²SCAN+rVV10 points that settle a minimum, and its search for lower states, in the DFT code (65 atoms): 69 s on one H100.", "r²SCAN+rVV10 points that settle a saddle, and its search for lower states, in the DFT code (65 atoms): 69 s on one H100.", "r²SCAN+rVV10 single point of a clean slab, with the search for lower states, in the DFT code (64 atoms): 999 s on 16 vCPUs (AMD EPYC).", "r²SCAN+rVV10 states of a free atom in the DFT code (1 atoms): 28 s on 8 vCPUs (AMD EPYC).", "r²SCAN+rVV10 single points for the adatom's vibrations in the DFT code, 2 runs (65 atoms): 29 to 31 s each on one H100.", "PBEsol relaxation of a bulk metal in the DFT code (1 atoms): 8 s on 8 vCPUs (AMD EPYC).", "PBEsol relaxation of a clean slab, 2 runs (64 atoms): 60 to 482 s each on 16 vCPUs (AMD EPYC, AMD EPYC 9755).", "PBEsol single point of a clean slab, with the search for lower states, in the DFT code (64 atoms): 620 s on 16 vCPUs (Intel Xeon).", "PBEsol states of a free atom in the DFT code (1 atoms): 9 s on 8 vCPUs (AMD EPYC).", "PBEsol points that settle a minimum, and its search for lower states, in the DFT code (65 atoms): 34 s on one H100.", "PBEsol points that settle a saddle, and its search for lower states, in the DFT code (65 atoms): 42 s on one H100.", "RPBE relaxation of a bulk metal in the DFT code (1 atoms): 9 s on 8 vCPUs (AMD EPYC).", "RPBE relaxation of a clean slab, 2 runs (64 atoms): 84 to 898 s each on 16 vCPUs (Intel Xeon, Intel Xeon 6975P-C).", "RPBE single point of a clean slab, with the search for lower states, in the DFT code (64 atoms): 515 s on 16 vCPUs (AMD EPYC).", "RPBE states of a free atom in the DFT code (1 atoms): 10 s on 8 vCPUs (AMD EPYC).", "RPBE points that settle a minimum, and its search for lower states, in the DFT code (65 atoms): 42 s on one H100.", "RPBE points that settle a saddle, and its search for lower states, in the DFT code (65 atoms): 51 s on one H100."]}